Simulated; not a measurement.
{"formula": "TlCrCl3", "space_group": "Pnma", "property": "altermagnetism and spin splitting", "method": {"name": "r²SCAN+U+rVV10 (U = 1 eV on Cr)", "program": "dft", "known_error": "Its classing of a given order agreed with a second analysis for all 137 antiferromagnets in our tests, so it is as sure as the calculated order and structure."}, "notes": ["These values belong to the calculated collinear order, which may well not be the real one, and another order would have others.", "In the calculated order, spins are opposed in all of the Cr–Cr pairs at 3.69 Å and in none at 3.90 Å. The real crystal's pattern can be another.", "The values leave out spin–orbit coupling.", "The remaining notes are on the crystal's structure and ground state.", "In our tests on five chlorides and bromides, the gap in r²SCAN with a U was up to 1.5 eV too narrow.", "r²SCAN+U+rVV10 can choose the wrong magnetic order, or give one to a crystal that really has none."], "structure": {"cell": {"a": 8.75, "b": 3.901, "c": 14.256}, "sites": [["Tl", "4c", 0.0604, 0.25, 0.1708], ["Cr", "4c", 0.3413, 0.25, 0.9494], ["Cl", "4c", 0.2282, 0.25, 0.7994], ["Cl", "4c", 0.3247, 0.25, 0.5035], ["Cl", "4c", 0.468, 0.25, 0.0991]], "relaxed_in": "r²SCAN+U+rVV10 (U = 1 eV on Cr)", "starting_structure": "a guess, made by putting other elements into another crystal's structure, and relaxing or resizing it with learned potentials"}, "values": {"is_altermagnet": false, "largest_spin_moment_within_a_sphere_μB": 3.42, "best_other_order_less_best_altermagnet_meV_per_magnetic_atom": -6.2}, "ground_state": {"method": "r²SCAN+U+rVV10", "program": "dft", "energy_above_hull_meV_per_atom": 12, "magnetic_order": "antiferromagnetic"}, "notes_on_the_results": {"notes": ["It isn't an altermagnet, since an inversion takes one spin's atoms to the other's, which makes the two spins' bands the same at every k-point. Of the orders that were searched, the best altermagnet lies 6.2 meV per Cr higher. That compares the best order of each sort on the structure and k-points of the search's rougher runs, and so leaves out what each gains by relaxing.", "The remaining notes are on the crystal's structure and ground state.", "The crystal lies 12 meV per atom above another structure of this formula, one from our own calculations in space group P2_1/c."]}}